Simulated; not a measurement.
{"formula": "VAs", "space_group": "Cmcm", "property": "magnetic ground state among collinear orders", "method": {"name": "r²SCAN", "program": "dft", "known_error": "On metals of V to Ni other than oxides and halides in our tests, it told rightly whether a magnet has a net moment or is an antiferromagnet in 82 of 96, made strong magnets' net moments 14% too large on average, and gave moments to 13 of 22 that have no magnetic order. Its competing phases and elements may have used any of our builds. Put on one zero, their energies agreed within 0.13 meV per atom in nine of ten, but about one magnetic run in fifty ended in another state."}, "notes": ["The moments are spins alone, and a site's is that within a sphere whose radius is about 0.4 of its atom's shortest bond.", "A label such as V1 counts that element's sites, in the structure's order.", "Plain r²SCAN's moments in the antiferromagnetic metals that we tested were about right where the measured ones are large, but 1 to 2 μB too high where those are about 2 μB or less. Plain r²SCAN also gives moments, small or large, to many metals that have no magnetic order."], "caution": "Some of these results are doubtful; see the notes after them.", "values": {"magnetic_order": "antiferromagnetic", "kind_of_order_is_decided_in_this_method": true, "net_moment_μB_per_formula_unit": 0.0, "site_moments_μB": {"V1": [1.15, -1.15], "V2": [0.73, -0.73]}, "list_of_orders": [{"order": "the ground state's order (spins opposed in all of the V1–V2 pairs at 2.91 Å, all of the V2–V2 pairs at 2.93 Å, all of the V1–V2 pairs at 3.20 Å and none of the V1–V1 pairs at 3.31 Å)", "energy_meV_per_magnetic_atom": -12.0}, {"order": "spins opposed in all of the V1–V2 pairs at 2.91 Å, none of the V2–V2 pairs at 2.93 Å, all of the V1–V2 pairs at 3.20 Å and none of the V1–V1 pairs at 3.31 Å (0.6 μB on V)", "energy_meV_per_magnetic_atom": 0}, {"order": "spins opposed in all of the V1–V2 pairs at 2.91 Å, none of the V2–V2 pairs at 2.93 Å, none of the V1–V2 pairs at 3.20 Å and none of the V1–V1 pairs at 3.31 Å (0.5 μB on V)", "energy_meV_per_magnetic_atom": 0.5}]}, "structure": {"cell": {"a": 3.324, "b": 8.936, "c": 11.975}, "sites": [["V", "4c", 0, 0.1228, 0.25], ["V", "8f", 0, 0.4282, 0.1091], ["As", "4c", 0, 0.8327, 0.25], ["As", "8f", 0, 0.1416, 0.0466]], "relaxed_in": "r²SCAN", "starting_structure": "a calculated one from the Alexandria database"}, "ground_state": {"method": "r²SCAN", "program": "dft", "energy_above_hull_meV_per_atom": 128}, "notes_on_the_results": {"notes": ["By their coarse meshes of k-points, the list's energies can be several meV off.", "The crystal lies 128 meV per atom above another structure of this formula, one from the Materials Project in space group Cmcm too but 10% larger in volume.", "Spins are opposed in all of the V2–V2 pairs at 2.91 Å and in all of the V1–V2 pairs at 2.94 Å. The spins form alternating (010) layers, 1.7 to 2.7 Å apart.", "This is the lowest state found from 23 collinear starts. The list's distances and energies, per V, are from rougher runs with fewer k-points, on the structure relaxed from parallel spins. With the two compared states relaxed and with the full k-points, this state lies 14.5 meV per V below the state that parallel spins led to. Some spins of a parallel start turned over by themselves, so there is no relaxed parallel state to compare with. The list leaves out further states, from +0.9 up."]}}